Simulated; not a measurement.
{"formula": "Er(IO3)3", "space_group": "P2_1/c", "property": "band gap under pressure", "method": {"name": "r²SCAN, from cells of slightly less and more volume with the shape and atoms relaxed, at 0 K", "program": "our DFT code", "known_error": "In our tests of r²SCAN on nine mostly stiff crystals without moments, the gap's dE/d ln V was on average 1.0 eV from the measured one and its dE/dP 7 meV per GPa, though a soft crystal's error per GPa can be many times that; none of those tests used our PAW files with 4f in the core."}, "notes": ["The slopes leave out spin–orbit coupling, which can change them.", "The remaining notes are on the crystal's structure and ground state.", "Er is calculated as trivalent, with its 4f electrons held in the core, so their moment and levels are left out. Its PAW file is pslibrary's, regenerated with an added f projector that was set by agreement with VASP.", "The gap in r²SCAN is usually too narrow, but the 4f levels that are left out, above all Pr's and Tb's, can really lie inside a wide gap, and make the real one narrower still.", "The ground state's values with spin–orbit coupling are our DFT code's without it, plus the changes that VASP finds in r²SCAN, since our DFT code can't add it with our PAW files that hold 4f electrons in the core."], "caution": "Some of these results are doubtful; see the notes after them.", "structure": {"cell": {"a": 8.684, "b": 6.087, "c": 16.434, "beta": 114.73}, "sites": [["Er", "4e", 0.1486, 0.2203, 0.1072], ["I", "4e", 0.0757, 0.197, 0.358], ["I", "4e", 0.3523, 0.6511, 0.5198], ["I", "4e", 0.4173, 0.5933, 0.8014], ["O", "4e", 0.061, 0.0421, 0.6852], ["O", "4e", 0.0914, 0.5955, 0.6691], ["O", "4e", 0.1237, 0.144, 0.4738], ["O", "4e", 0.123, 0.6482, 0.4828], ["O", "4e", 0.3439, 0.179, 0.2569], ["O", "4e", 0.3441, 0.5802, 0.8898], ["O", "4e", 0.349, 0.0571, 0.9382], ["O", "4e", 0.3618, 0.0125, 0.637], ["O", "4e", 0.3822, 0.0274, 0.1146]], "relaxed_in": "r²SCAN", "starting_structure": "a calculated one from the Materials Project"}, "values": {"gap_slope_with_pressure_meV_per_GPa": null, "gap_slope_with_log_volume_eV": null, "least_direct_gap_slope_with_log_volume_eV": null, "hydrostatic_bulk_modulus_GPa": null}, "ground_state": {"method": "r²SCAN", "program": "our DFT code", "energy_above_hull_meV_per_atom": 0, "band_gap_eV": 4.14, "band_gap_with_spin_orbit_eV": 4.06, "magnetic_order_without_4f_moments": "none"}, "notes_on_the_results": {"notes": ["Under pressure the structure rearranges, with atoms moving by up to 0.13 Å, so the numbers that follow may be far off, and don't count as results. With 2% less and more volume (steps of 0.02 in ln V), and the shape and atoms relaxed, the pressure changes by +0.44 and −0.36 GPa, which is a bulk modulus of 20.2 GPa. Each 1% of volume changes a by 0.16%, b by 0.63% and c by 0.23%, and the angles too. The r²SCAN gap changes by −106 meV when squeezed and by +83 meV when stretched. Those make no single slope. The squeezed side alone gives a dE/d ln V of 5.32 eV and the stretched side 4.16, and neither counts as a result. The least direct gap changes by −79 meV when squeezed and by +71 meV when stretched. Those make no single slope. The squeezed side alone gives a dE/d ln V of 3.97 eV and the stretched side 3.57, and neither counts as a result."]}, "run_times": {"this_property": ["Our DFT code, r²SCAN relaxation in a fixed cell, 9 runs (52 atoms, 48 k-points): from 77 s (5 steps) to 3.1 min (9 steps) on 16 vCPUs (Intel Xeon), summing to 19 min.", "Our DFT code, r²SCAN single point with band energies, 3 runs (52 atoms, bands at 34 k-points): from 23 s (18 k-points) to 44 s (12 k-points) on 16 vCPUs (Intel Xeon), summing to 1.7 min.", "Together these used 5.6 vCPU-hours."]}}